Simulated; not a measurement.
{"material": "amorphous Al₆₇Si₁₇La₁₆ oxide", "family": "amorphous high-κ oxides", "design": {"base": "Al", "second": "Si", "second_percent": 17, "third": "La", "third_percent": 16, "fourth": null, "fourth_percent": 0, "nitrogen": 0}, "nominal_atomic_percent": {"Al": 25.92, "La": 6.19, "O": 61.32, "Si": 6.58}, "method": "One cell of this glass, which learned potentials quenched from the melt and DFT then relaxed. One cell's values scatter about the glass's. Springs kept the hot anions from pairing. So fast a quench leaves more disorder than a real glass has, and the composition may really crystallise or unmix. VASP then calculated the cells in r²SCAN+rVV10 at one k-point, without spin. A learned potential proposes how the ions follow a strain or a field, and directions in which it slides are pinned. That can leave one cell's modulus a fifth too high. The moduli are Voigt's averages, an upper bound. Neighbours are counted within 1.32 times the cation's usual distance to its three nearest anions, and their means are over the cations. The mean bond length averages each kind of bond's median. The formation energy is from the elements' crystals and molecules, with no correction. The electrons' responses are plain r²SCAN's. The spectrum is of independent electrons on a finer mesh, with the empty bands raised by HSE06's shift. Tauc's line is fitted where α is 30,000 to 200,000 per cm, and no gap is given where it ends well below the cells' lowest transitions. The index is at 633 nm, from ε∞ in a finite field, with that spectrum's dispersion.", "check_against_measurements": {"summary": "Against measurements on dense films and bulk glasses of oxides and oxynitrides, this method's mean error, and its root-mean-square error in a change, were: density 1% low and 5% (45 cases); Young's modulus 18% low and 21% (29 cases); index 1% high and 3% (34 cases); dielectric constant κ 3% low and 37% (76 cases); Tauc gap 13% low and 23% (31 cases, and 1 with no value). Over amorphous materials of all sorts, they were 1% high and 2% for 50 bond lengths, and 1% high and 13% for 53 coordination numbers. No formation energy or thermal conductivity was compared.", "properties": {"density": {"bar": "met", "least_change_taken_as_resolved": "12%"}, "Young's modulus": {"bar": "missed, with an error in a change of 21% (23% among films), against a bar of 11% and 64% for predicting no change", "least_change_taken_as_resolved": "26%"}, "refractive index": {"bar": "missed, with an error in a change of 4.1% among films, against a bar of 3.5% and 19% for predicting no change", "least_change_taken_as_resolved": "7%"}, "dielectric constant κ": {"bar": "missed, with an error in a change of 37% (45% among films), against a bar of 15% and 90% for predicting no change", "least_change_taken_as_resolved": "57%"}, "Tauc gap": {"bar": "missed, with an error in a change of 23%, against a bar of 9% and 39% for predicting no change", "least_change_taken_as_resolved": "26%"}, "mean bond length": {"bar": "missed, with an error in a change of 2.7% among films, against a bar of 2% and 22% for predicting no change", "least_change_taken_as_resolved": "4%"}, "mean coordination number": {"bar": "missed, with an error in a change of 13% (15% among films), against a bar of 10% and 69% for predicting no change", "least_change_taken_as_resolved": "17%"}}}, "atoms_in_the_cell": {"Al": 26, "La": 6, "O": 60, "Si": 6}, "density_g_per_cm3": 3.564, "youngs_modulus_gpa": 118.793, "mean_coordination": 4.816, "mean_bond_length_angstrom": 1.939, "formation_energy_ev_per_atom": -3.277, "bulk_modulus_gpa": 97.401, "shear_modulus_gpa": 45.805, "failures": [], "structure_from_the_learned_potential": {"cubic_cell_side_angstrom": 10.749, "positions_angstrom": {"Al": [[0.93, 8.849, 5.319], [9.2, 5.209, 1.321], [3.813, 3.688, 6.346], [2.913, 6.061, 4.14], [3.843, 6.11, 0.938], [7.213, 5.827, 5.659], [7.577, 10.287, 0.794], [7.778, 1.403, 4.39], [5.261, 8.934, 1.01], [2.093, 0.754, 6.651], [0.926, 6.181, 10.425], [9.669, 0.443, 6.06], [0.618, 7.229, 3.023], [9.75, 10.001, 2.973], [5.045, 10.11, 7.646], [6.756, 4.572, 10.742], [1.14, 2.602, 5.131], [5.257, 5.413, 8.651], [10.5, 4.635, 3.544], [2.998, 0.18, 9.558], [2.888, 1.374, 2.874], [8.208, 2.628, 1.509], [5.123, 1.644, 0.607], [8.972, 8.123, 6.54], [3.312, 7.992, 9.404], [10.129, 3.673, 9.488]], "La": [[5.234, 3.871, 3.314], [2.548, 3.495, 9.824], [10.459, 0.368, 9.962], [3.938, 9.251, 4.371], [7.371, 7.395, 2.92], [8.328, 7.407, 9.708]], "O": [[3.923, 9.571, 8.9], [6.432, 0.525, 5.131], [7.298, 2.411, 3.08], [8.31, 4.687, 6.21], [5.27, 2.856, 5.731], [0.428, 1.291, 6.067], [6.422, 2.929, 0.662], [8.228, 9.986, 9.909], [6.538, 5.497, 4.11], [1.472, 8.117, 6.88], [3.896, 2.275, 1.73], [4.892, 5.114, 10.569], [5.762, 10.715, 0.85], [2.062, 10.212, 5.419], [2.673, 10.36, 2.447], [6.784, 8.352, 0.427], [9.157, 0.305, 4.248], [6.938, 5.41, 9.198], [1.577, 2.288, 3.511], [9.027, 0.414, 7.755], [0.628, 4.884, 9.293], [9.741, 6.18, 2.87], [4.098, 4.241, 7.988], [7.813, 8.768, 7.714], [10.086, 9.412, 6.121], [1.276, 5.525, 3.446], [10.546, 3.82, 5.185], [8.624, 2.098, 5.789], [4.035, 1.501, 9.966], [5.224, 8.745, 6.593], [3.965, 6.968, 5.402], [8.547, 1.054, 0.89], [1.852, 0.646, 8.373], [8.321, 9.445, 2.168], [10.569, 8.663, 3.788], [5.941, 6.06, 6.889], [0.485, 2.483, 10.206], [1.654, 7.354, 9.276], [9.938, 7.033, 7.613], [9.763, 3.243, 7.85], [2.309, 5.472, 0.442], [4.011, 7.817, 0.278], [9.565, 3.729, 2.316], [3.421, 4.535, 4.89], [4.146, 1.118, 4.102], [3.999, 5.901, 2.649], [10.509, 8.946, 9.106], [4.251, 6.956, 8.298], [2.012, 7.73, 4.178], [2.036, 10.05, 10.718], [1.336, 8.018, 1.559], [2.484, 2.53, 6.321], [5.302, 8.585, 2.702], [7.453, 5.607, 1.271], [0.155, 10.419, 1.679], [4.19, 0.514, 6.615], [8.76, 3.895, 10.696], [6.389, 0.171, 8.288], [10.047, 6.384, 0.28], [8.017, 7.359, 5.327]], "Si": [[9.287, 3.474, 6.355], [0.499, 7.915, 8.125], [5.053, 1.29, 5.429], [7.841, 10.275, 8.352], [1.567, 9.629, 1.476], [4.791, 7.201, 6.725]]}}, "structure_relaxed_by_dft": {"cubic_cell_side_angstrom": 10.746, "positions_angstrom": {"Al": [[0.93, 8.849, 5.314], [9.194, 5.209, 1.326], [3.815, 3.686, 6.355], [2.915, 6.055, 4.138], [3.853, 6.115, 0.943], [7.206, 5.815, 5.654], [7.566, 10.274, 0.793], [7.779, 1.404, 4.382], [5.252, 8.94, 1.012], [2.081, 0.75, 6.643], [0.928, 6.2, 10.444], [9.668, 0.449, 6.056], [0.618, 7.221, 3.028], [9.748, 9.999, 2.973], [5.042, 10.11, 7.637], [6.761, 4.574, 10.736], [1.152, 2.607, 5.126], [5.257, 5.408, 8.655], [10.505, 4.623, 3.536], [2.99, 0.176, 9.544], [2.893, 1.37, 2.871], [8.209, 2.624, 1.504], [5.122, 1.645, 0.592], [8.967, 8.121, 6.53], [3.313, 7.992, 9.399], [10.123, 3.679, 9.487]], "La": [[5.22, 3.863, 3.307], [2.546, 3.505, 9.845], [10.449, 0.361, 9.977], [3.943, 9.248, 4.383], [7.363, 7.391, 2.93], [8.336, 7.418, 9.714]], "O": [[3.924, 9.567, 8.893], [6.436, 0.517, 5.127], [7.293, 2.412, 3.073], [8.315, 4.69, 6.209], [5.277, 2.855, 5.744], [0.427, 1.302, 6.056], [6.418, 2.928, 0.65], [8.217, 9.989, 9.904], [6.531, 5.479, 4.108], [1.485, 8.138, 6.885], [3.892, 2.269, 1.714], [4.896, 5.117, 10.572], [5.755, 10.718, 0.847], [2.052, 10.22, 5.396], [2.682, 10.356, 2.45], [6.782, 8.369, 0.428], [9.157, 0.306, 4.246], [6.941, 5.422, 9.196], [1.581, 2.29, 3.503], [9.027, 0.418, 7.748], [0.618, 4.899, 9.317], [9.737, 6.171, 2.879], [4.092, 4.235, 7.999], [7.811, 8.767, 7.707], [10.082, 9.415, 6.122], [1.278, 5.514, 3.44], [10.55, 3.819, 5.182], [8.62, 2.103, 5.781], [4.023, 1.501, 9.954], [5.234, 8.738, 6.595], [3.971, 6.972, 5.392], [8.543, 1.045, 0.888], [1.832, 0.61, 8.36], [8.326, 9.436, 2.162], [10.561, 8.656, 3.786], [5.935, 6.044, 6.884], [0.485, 2.483, 10.197], [1.656, 7.363, 9.282], [9.948, 7.029, 7.583], [9.772, 3.244, 7.848], [2.317, 5.485, 0.446], [4.014, 7.818, 0.278], [9.563, 3.721, 2.314], [3.417, 4.535, 4.902], [4.154, 1.134, 4.096], [4.003, 5.897, 2.653], [10.483, 8.917, 9.121], [4.246, 6.949, 8.297], [2.002, 7.714, 4.192], [2.036, 10.057, 10.716], [1.344, 8.015, 1.563], [2.49, 2.521, 6.323], [5.3, 8.588, 2.705], [7.448, 5.611, 1.275], [0.159, 10.413, 1.687], [4.184, 0.501, 6.6], [8.754, 3.897, 10.699], [6.385, 0.182, 8.275], [10.044, 6.395, 0.3], [7.995, 7.356, 5.327]], "Si": [[9.293, 3.475, 6.353], [0.503, 7.911, 8.122], [5.058, 1.29, 5.428], [7.837, 10.278, 8.346], [1.574, 9.627, 1.477], [4.791, 7.195, 6.723]]}}, "run_times": ["melt and quench on the learned potential PET-MAD-S 1.6 (with VASP's single points, to correct its pressure), 6 runs (98 to 101 atoms): 6,467 to 7,907 s each on 4 vCPUs (AMD EPYC).", "r²SCAN+rVV10 relaxation in VASP, 6 runs (98 to 101 atoms): 282 to 1,354 s each on 16 vCPUs (AMD EPYC).", "r²SCAN response to a field in VASP, 4 runs (98 to 101 atoms): 1,109 to 1,974 s each on 16 vCPUs (AMD EPYC, Intel Xeon).", "r²SCAN+rVV10 force constants in VASP, 4 runs (98 to 101 atoms): 441 to 805 s each on 16 vCPUs (AMD EPYC, Intel Xeon).", "r²SCAN+rVV10 elastic constants in VASP, 6 runs (98 to 101 atoms): 806 to 1,351 s each on 16 vCPUs (AMD EPYC).", "HSE06 levels in VASP, 4 runs (98 to 101 atoms): 131 to 238 s each on 16 vCPUs (AMD EPYC, Intel Xeon).", "r²SCAN optical spectrum in VASP, 4 runs (98 to 101 atoms): 476 to 1,157 s each on 16 vCPUs (AMD EPYC, Intel Xeon)."]}